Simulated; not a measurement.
{"formula": "NbTeSe", "space_group": "P3m1", "property": "electric field gradients and quadrupole couplings", "method": {"name": "r²SCAN+rVV10", "program": "dft", "known_error": "In our tests on 74 crystals, 83 quadrupole couplings of various elements lay typically 10% from the measured ones, and within 25% four times in five, though small ones can be far off."}, "notes": ["The gradients are for atoms at rest. Vzz is the tensor's principal value of largest size. A coupling is the size of eQVzz/h, for the isotope's tabulated quadrupole moment Q (Stone, IAEA, INDC(NDS)-0833, 2021).", "Spin–orbit coupling is left out, which can move the gradients at and beside Te. In our tests it moved some heavy elements' by next to nothing, and Bi's in Bi₂Se₃ by over half."], "caution": "Some of these results are doubtful; see the notes after them.", "values": {"sites": {"Nb": {"Vzz_1e21_V_per_m2": -6.86, "asymmetry": 0.0, "Vzz_axis": "along c", "isotope": "93Nb", "quadrupole_coupling_size_MHz": 53.1, "highest_NQR_line_MHz": 8.85}, "Te": {"Vzz_1e21_V_per_m2": -16.8, "asymmetry": 0.0}, "Se": {"Vzz_1e21_V_per_m2": -1.63, "asymmetry": 0.0}}}, "structure": {"cell": {"a": 3.589, "c": 6.583}, "sites": [["Nb", "1a", 0, 0, 0], ["Te", "1b", "1/3", "2/3", 0.2863], ["Se", "1c", "2/3", "1/3", 0.7605]], "relaxed_in": "r²SCAN+rVV10", "starting_structure": "a calculated one from the Alexandria database"}, "ground_state": {"method": "r²SCAN+rVV10", "program": "dft", "energy_above_hull_meV_per_atom": 59, "magnetic_order": "none"}, "notes_on_the_results": {"notes": ["By Löwdin's projections, Nb's d orbitals hold 4.22 electrons, and dxy + dx²−y² − (dxz + dyz)/2 − dz² is −0.15, with z along the axis of Vzz. These counts move charge from anions to cations, so they compare only between sites with like neighbours, and to about 0.03 electron. A positive imbalance makes Vzz more positive, but uneven p orbitals, which aren't counted, often outweigh it.", "At Te and Se, a coarser mesh of k-points may change the gradient by up to a quarter, or by 0.04 × 10²¹ V/m² where it is small."]}, "run_times": {"this_property": ["r²SCAN+rVV10 single point with electric field gradients, 2 runs (3 atoms): 8 s (6,591 k-points) and 16 s (16,337 k-points) on 16 vCPUs (AMD EPYC).", "r²SCAN+rVV10 single point (3 atoms, 3,630 k-points): 21 s on 4 vCPUs (AMD EPYC).", "Together these used 7.8 vCPU-minutes."]}}